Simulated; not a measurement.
{"formula": "ZrGeO4", "space_group": "I4_1/a", "property": "point defect", "of": {"defect": "interstitial Ge"}, "method": {"name": "DD-RSH-CAM supercell at one k-point, with the atoms held where r²SCAN left them after a search in PBEsol, and corrected for its size", "program": "VASP 6.6.1, with our DFT code for the band gap and the permittivities, and pydefect 0.10.1 for the correction", "known_error": "This sort of defect wasn't checked systematically, but donors' levels deeper than 0.1 eV were 0.4 eV from measured ones on average, and anion vacancies' 0.2 eV."}, "notes": ["Charges from +4 to 0 were calculated, in a supercell of 96 atoms whose images lie 9.7 Å apart. There, at one mean-value k-point, away from Γ, VASP relaxed 19 defect structures with PBEsol, and then, with r²SCAN, the best at each charge that the defect held. A relaxation stops, often at its first step in the second functional, once it is predicted to gain under 4 meV more in the first or 8 meV in the second, and that gain is counted. One that runs out of steps may have up to 50 meV left. The size correction (after Kumagai and Oba) uses a static permittivity of 14.5 to 18.4 by axis.", "Only its likeliest places were calculated, so a lower one may have been missed. Only the nearest neighbours are listed, so longer bonds may be left out.", "The remaining notes are on the crystal's structure and ground state.", "The gap in r²SCAN is typically 20 to 30% too narrow, by our tests."], "caution": "Some of these results are doubtful; see the notes after them.", "values": {"host_band_gap_eV": 6.97, "stable_charges": [4, 2, 0], "further_charges_may_be_stable": true, "transition_levels": [{"charges": "+4/+2", "above_valence_band_eV": 4.47, "below_conduction_band_eV": 2.5}, {"charges": "+2/0", "above_valence_band_eV": 4.81, "below_conduction_band_eV": 2.16}]}, "structure": {"origin_choice": 2, "cell": {"a": 4.872, "c": 10.595}, "sites": [["Zr", "4a", 0, 0.25, 0.125], ["Ge", "4b", 0, 0.25, 0.625], ["O", "16f", 0.172, 0.0166, 0.2935]], "relaxed_in": "r²SCAN", "starting_structure": "a measured one from the Crystallography Open Database"}, "ground_state": {"method": "r²SCAN", "program": "our DFT code", "energy_above_hull_meV_per_atom": 0, "magnetic_order": "none"}, "notes_on_the_results": {"notes": ["VASP then ran DD-RSH-CAM on five of the defect's structures and on the perfect cell, with the atoms held. Those are the states that were stable in r²SCAN or might become so, and the hybrid hasn't tested any other charge. The valence-band top is the perfect cell's highest level, moved by r²SCAN's step from its k-point to the true top, and the gap of 7.0 eV is DD-RSH-CAM's by our DFT code. DD-RSH-CAM's share of exact exchange falls from 100% at short range to 22% at long range, which is the inverse of the crystal's electronic permittivity, and is half way between at 0.3 Å. Where a band edge is made of d levels whose shell isn't full, DD-RSH-CAM's gap can be far too wide: by 1 to 3 eV in the monoxides from MnO to NiO (Liu et al., 2020, J. Phys.: Condens. Matter 32, 015502). In our tests it is 0.7 eV too wide in TiO₂, whose shell is empty, and in LiCoO₂, whose cobalt has no moment, it is 6.5 eV where HSE06 gives 4.2.", "As the Fermi level rises through the gap, the defect's charge goes from +4 to +2, then 0. (+4/+2) lies 4.47 eV above the valence-band top and 2.50 eV below the conduction-band bottom. It takes more than one electron at once (negative U), and there the charge +3 lies 0.82 eV higher. (+2/0) lies 4.81 eV above the valence-band top and 2.16 eV below the conduction-band bottom. It takes more than one electron at once (negative U), and there the charge +1 lies 0.91 eV higher. No negative state was found to be stable in the gap.", "Counting from the valence-band top, the study from r²SCAN's energies, in HSE06's gap of 5.8 eV, has (+4/+2) at 3.68 eV; (+2/0) at 3.98 eV. That puts (+4/+2) 2.10 eV and (+2/0) 1.80 eV below HSE06's conduction-band bottom.", "At a charge of +2, it has 5 O at 1.83 to 2.17 Å, and one Ge atom has moved 0.7 Å away from it. At a charge of 0, it has 2 O at 1.80 to 1.95 Å, and one O atom has moved 0.8 Å away from it. At a charge of +4, it has 6 O at 1.83 to 1.91 Å, and one Ge atom has moved 0.7 Å away from it.", "At a charge of 0, DD-RSH-CAM leaves a force of 0.9 eV/Å, net of any in the perfect cell, on an atom, so that state might gain up to some tenths of an eV by relaxing.", "No run was made at a negative charge, since the search stops where PBEsol shows no level of the defect's own for more electrons, so such a state isn't ruled out."]}, "run_times": {"this_property": ["Our DFT code, r²SCAN DFPT permittivity and Born charges with their ground state (12 atoms, 75 k-points, further k-points of its own for the field's response): 6 s on 16 vCPUs (AMD EPYC).", "Our DFT code, RPA@r²SCAN dielectric matrix at one q-point with its ground state (12 atoms, 9 k-points, 1,129 empty bands, 150 eV screening cutoff): 11 s on 16 vCPUs (AMD EPYC).", "Our DFT code, DD-RSH-CAM single point (12 atoms, 4×4×4 k-mesh): 18 s on 16 vCPUs (AMD EPYC).", "Our DFT code, DD-RSH-CAM's screened stand-in single point with band energies (12 atoms, 4×4×4 k-mesh, bands at 4 k-points): 37 s on 16 vCPUs (AMD EPYC).", "Our DFT code, r²SCAN single point (12 atoms, 75 k-points): 4 s on 4 vCPUs (Intel Xeon).", "Our DFT code, HSE06 single point with band energies (12 atoms, 4×4×4 k-mesh, bands at 4 k-points): 38 s on 16 vCPUs (AMD EPYC).", "Our DFT code, r²SCAN single point with band energies (12 atoms, 147 k-points, bands at 4 k-points): 8 s on 4 vCPUs (AMD EPYC).", "Our DFT code, r²SCAN DFPT Γ-point phonons, permittivity and Born charges with their ground state (12 atoms, 75 k-points, further k-points of its own for the field's response): 14 s on 16 vCPUs (AMD EPYC).", "pydefect, finite-size charge corrections, 22 runs: 2 to 3 s each on 4 vCPUs (AMD EPYC), summing to 50 s.", "Its runs, timed or not, include those on the perfect crystal, and the semilocal search for the defect's structures."]}}